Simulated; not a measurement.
{"formula": "C24H22ClNO3", "space_group": "P1", "property": "relaxed structure and formation energy", "method": {"name": "r²SCAN+rVV10", "program": "dft", "known_error": "On molecular and organic crystals with hydrogen in our tests, none with a Hubbard U, it put 14 formation energies 0.1 eV per atom below their measured enthalpies, and made volumes 5% too small, on average. Its competing phases and elements may have used any of our builds. Put on one zero, their energies agreed within 0.13 meV per atom in nine of ten, but about one magnetic run in fifty ended in another state."}, "notes": ["The hull is built from a list of measured and predicted phases of these elements, in the same method. Most of those were relaxed by a learned potential and then loosely by DFT, which in a few left the potential's cell as it was.", "The formation energy leaves out zero-point energy, which matters with so much hydrogen, and in our tests those of compounds rich in N–H bonds lay 0.06 to 0.19 eV per atom below their measured enthalpies.", "The cohesive energy is relative to free atoms, and not to free molecules.", "An organic compound can lie far above the hull and still keep, since its bonds change only over high barriers.", "The groups are judged by their atoms' distances, and leave out bonds to metals.", "A label such as C1 counts that element's sites, in the structure's order.", "The formation energy is relative to graphite, H₂ molecules, O₂ molecules, N₂ molecules and Cl₂ molecules.", "Our list of phases has no other structure of this formula, so none was compared.", "In a crystal of molecules, the gap in r²SCAN+rVV10 was typically 35 to 45% narrower than by G₀W₀ in our tests."], "structure": {"cell": {"a": 6.294, "b": 8.864, "c": 9.443, "alpha": 107.01, "beta": 104.85, "gamma": 96.55}, "sites": [["C", "1a", 0, 0, 0], ["C", "1a", 0.0115, 0.194, 0.4816], ["C", "1a", 0.0375, 0.4897, 0.3783], ["C", "1a", 0.0594, 0.3498, 0.2548], ["C", "1a", 0.0794, 0.9137, 0.1217], ["C", "1a", 0.1871, 0.7824, 0.519], ["C", "1a", 0.1908, 0.1002, 0.9834], ["C", "1a", 0.2314, 0.6274, 0.4708], ["C", "1a", 0.2246, 0.3678, 0.1886], ["C", "1a", 0.24, 0.7256, 0.938], ["C", "1a", 0.2541, 0.816, 0.0901], ["C", "1a", 0.2825, 0.2569, 0.0655], ["C", "1a", 0.3608, 0.9149, 0.6038], ["C", "1a", 0.391, 0.6276, 0.907], ["C", "1a", 0.4239, 0.8046, 0.2121], ["C", "1a", 0.4527, 0.6065, 0.515], ["C", "1a", 0.5811, 0.8932, 0.6439], ["C", "1a", 0.5593, 0.6204, 0.0314], ["C", "1a", 0.5768, 0.7068, 0.1837], ["C", "1a", 0.6261, 0.7391, 0.6014], ["C", "1a", 0.8192, 0.0909, 0.0411], ["C", "1a", 0.8344, 0.3078, 0.6675], ["C", "1a", 0.885, 0.2007, 0.21], ["C", "1a", 0.9607, 0.0948, 0.3131], ["H", "1a", 0.0154, 0.7983, 0.4849], ["H", "1a", 0.1082, 0.7296, 0.8402], ["H", "1a", 0.2857, 0.105, 0.3096], ["H", "1a", 0.268, 0.0397, 0.8979], ["H", "1a", 0.3314, 0.4866, 0.2325], ["H", "1a", 0.3259, 0.0353, 0.6342], ["H", "1a", 0.3768, 0.557, 0.7888], ["H", "1a", 0.4239, 0.3094, 0.0374], ["H", "1a", 0.4352, 0.8708, 0.3309], ["H", "1a", 0.49, 0.4873, 0.4823], ["H", "1a", 0.7176, 0.9969, 0.7069], ["H", "1a", 0.7055, 0.6952, 0.2788], ["H", "1a", 0.6684, 0.0016, 0.0194], ["H", "1a", 0.6651, 0.2906, 0.6762], ["H", "1a", 0.7965, 0.72, 0.6311], ["H", "1a", 0.7357, 0.2399, 0.2347], ["H", "1a", 0.7735, 0.1611, 0.9641], ["H", "1a", 0.8151, -0.0014, 0.2836], ["H", "1a", 0.8885, 0.4303, 0.6704], ["H", "1a", 0.9532, 0.2839, 0.7612], ["H", "1a", 0.9194, 0.9031, 0.889], ["H", "1a", 0.9285, 0.8278, 0.1067], ["O", "1a", 0.195, 0.2681, 0.5691], ["O", "1a", 0.8205, 0.1954, 0.5189], ["O", "1a", 0.8577, 0.4948, 0.4072], ["N", "1a", 0.1436, 0.0208, 0.2813], ["Cl", "1a", 0.756, 0.5026, 0.9972]], "relaxed_in": "r²SCAN+rVV10", "before_relaxation": {"source": "a measured one from the Crystallography Open Database", "space_group": "P1", "cell": {"a": 6.382, "b": 9.103, "c": 9.764, "alpha": 108.88, "beta": 103.89, "gamma": 95.76}, "sites": [["C", "1a", 0, 0, 0], ["C", "1a", 0.0044, 0.1927, 0.4677], ["C", "1a", 0.0154, 0.4855, 0.3694], ["C", "1a", 0.0465, 0.346, 0.2504], ["C", "1a", 0.0676, 0.9134, 0.1114], ["C", "1a", 0.1577, 0.7734, 0.5066], ["C", "1a", 0.1916, 0.0993, 0.9901], ["C", "1a", 0.2026, 0.6215, 0.4629], ["C", "1a", 0.2074, 0.3636, 0.1875], ["C", "1a", 0.2357, 0.7266, 0.9342], ["C", "1a", 0.2418, 0.8148, 0.0812], ["C", "1a", 0.2728, 0.2522, 0.069], ["C", "1a", 0.3249, 0.9028, 0.5925], ["C", "1a", 0.3851, 0.6285, 0.9058], ["C", "1a", 0.399, 0.8017, 0.1974], ["C", "1a", 0.4178, 0.6031, 0.5118], ["C", "1a", 0.5366, 0.8822, 0.6378], ["C", "1a", 0.5417, 0.6199, 0.0249], ["C", "1a", 0.55, 0.7035, 0.1698], ["C", "1a", 0.5828, 0.7319, 0.5981], ["C", "1a", 0.8203, 0.0912, 0.0399], ["C", "1a", 0.8363, 0.3007, 0.6591], ["C", "1a", 0.8771, 0.1975, 0.2051], ["C", "1a", 0.9496, 0.0963, 0.3026], ["H", "1a", 0.0138, 0.788, 0.4778], ["H", "1a", 0.1298, 0.7334, 0.8536], ["H", "1a", 0.2541, 0.0346, 0.3324], ["H", "1a", 0.2628, 0.0486, 0.9208], ["H", "1a", 0.2922, 0.4652, 0.2268], ["H", "1a", 0.2936, 0.0041, 0.6195], ["H", "1a", 0.3791, 0.5693, 0.8069], ["H", "1a", 0.3907, 0.2945, 0.044], ["H", "1a", 0.4052, 0.8595, 0.2967], ["H", "1a", 0.4505, 0.5021, 0.4858], ["H", "1a", 0.6491, 0.9694, 0.6953], ["H", "1a", 0.6554, 0.6953, 0.2498], ["H", "1a", 0.6857, 0.0157, 0.0149], ["H", "1a", 0.6932, 0.2966, 0.6747], ["H", "1a", 0.7263, 0.7179, 0.6299], ["H", "1a", 0.7417, 0.2302, 0.2236], ["H", "1a", 0.7921, 0.1555, 0.9778], ["H", "1a", 0.823, 0.0125, 0.2789], ["H", "1a", 0.895, 0.4066, 0.6703], ["H", "1a", 0.9323, 0.2696, 0.7323], ["H", "1a", 0.9337, 0.9182, 0.8995], ["H", "1a", 0.9353, 0.8384, 0.0964], ["O", "1a", 0.1821, 0.2621, 0.5487], ["O", "1a", 0.8189, 0.1948, 0.5096], ["O", "1a", 0.8375, 0.4913, 0.3924], ["N", "1a", 0.128, 0.0194, 0.2681], ["Cl", "1a", 0.7341, 0.5001, 0.9907]]}}, "values": {"formation_energy_eV_per_atom": -0.12, "energy_above_hull_meV_per_atom": 228, "cohesive_energy_eV_per_atom": 5.04, "band_gap_eV": 2.66, "gap_is_direct": false, "least_direct_gap_eV": 2.69, "density_g_per_cm3": 1.42, "volume_Å3_per_atom": 9.35, "magnetic_order": "none", "covalent_groups_of_non_metals_per_formula_unit": {"C24H22ClNO3": 1}, "dimensions_of_bonding": 0, "is_polar": true, "nearest_neighbours_Å": {"H–N": 1.02, "C–H": 1.08, "C–O": 1.21, "C–C": 1.35, "C–Cl": 1.74}, "neighbours": {"C1 and C23": "1 H at 1.09 Å and 3 C at 1.48 to 1.57 Å", "C2": "2 O at 1.21 and 1.34 Å (125° apart) and 1 C at 1.50 Å", "C3": "1 O at 1.23 Å and 2 C at 1.48 and 1.49 Å", "C4, C8 and C11": "3 C at 1.36 to 1.51 Å", "C5 and C24": "1 H at 1.09 to 1.10 Å, 1 N at 1.44 to 1.45 Å and 2 C at 1.50 to 1.57 Å", "C6, C7, C9, C10, C12, C13, C14, C15, C16, C17, C19 and C20": "1 H at 1.08 to 1.09 Å and 2 C at 1.35 to 1.48 Å (C–C–C 118 to 132°)", "C18": "2 C at 1.39 Å (122° apart) and 1 Cl at 1.74 Å", "C21": "2 H at 1.09 and 1.10 Å (107° apart) and 2 C at 1.52 and 1.53 Å (C–C–C 114°)", "C22": "3 H at 1.09 Å and 1 O at 1.44 Å", "H1, H2, H4, H5, H6, H7, H8, H9, H10, H11, H12, H13, H14, H15, H16, H17, H18, H19, H20, H21 and H22": "1 C at 1.08 to 1.10 Å", "H3": "1 N at 1.02 Å", "O1 and O3": "1 C at 1.21 to 1.23 Å", "O2": "2 C at 1.34 and 1.44 Å (116° apart)", "N": "1 H at 1.02 Å and 2 C at 1.44 and 1.45 Å (C–N–C 111°)", "Cl": "1 C at 1.74 Å"}, "lowest_mixture_of_other_formulas": [{"formula": "C", "share_of_atoms": 0.412}, {"formula": "CH4", "space_group": "I-43m", "share_of_atoms": 0.294, "formation_energy_eV_per_atom": -0.258, "structure_is_from": "the Materials Project"}, {"formula": "H2O", "space_group": "R-3", "share_of_atoms": 0.176, "formation_energy_eV_per_atom": -1.067, "structure_is_from": "the Materials Project"}, {"formula": "NH4Cl", "space_group": "P-43m", "share_of_atoms": 0.118, "formation_energy_eV_per_atom": -0.706, "structure_is_from": "the Materials Project"}], "energy_above_that_mixture_meV_per_atom": 228}, "measured": ["Measured at an unlisted temperature: a = 6.382 Å, b = 9.103 Å, c = 9.764 Å, α = 108.88°, β = 103.89° and γ = 95.76° (Li et al., Journal of the American Chemical Society, 2014; COD 4121940). The relaxed volume is 6.8% smaller. In the measured cell, the relaxed fractional coordinates put every atom but H within 0.19 Å of its measured place, and every H within 0.77 Å. A measured place of H is often rough, above all where it was found with X-rays, which hardly see H and put it too near the atom that it is bonded to."], "notes_on_the_results": {"notes": ["DFT reaches this structure both by itself and after a learned potential has taken the relaxation's first steps. No distortion of lower symmetry was looked for, except any that an order of spins or orbitals brings, so the crystal may be unstable against one.", "Its volume ends 7% smaller than in the measured structure from which it began. The calculation leaves out thermal and zero-point expansion.", "The strongest bonds, judged by their lengths, form separate C₂₄H₂₂O₃NCl groups, and the shortest contact between those is H–H at 2.24 Å. Between atoms other than H it is C–O at 3.14 Å.", "No moments survive from a start with parallel spins.", "The band gap is indirect, from a point near k = (0.14, 0, 0.18) to a point near k = (0.33, −0.33, 0.33). The least direct gap lies at a point near k = (0.25, −0.08, 0.17). Here k is in the reciprocal axes of the conventional cell."]}, "run_times": {"relaxation_and_ground_state": ["The learned potential PET-MAD, first guess at the structure, which DFT may not use (51 atoms): 36 s on 4 vCPUs (Intel Xeon).", "r²SCAN+rVV10 single point, 2 runs (51 atoms, 36 k-points, spin-polarised): 29 s each on 16 vCPUs (AMD EPYC).", "r²SCAN+rVV10 relaxation, 4 runs (51 atoms): from 15 s (36 k-points, 2 steps) to 57 s (36 k-points, 13 steps) on 16 vCPUs (AMD EPYC), summing to 2.1 min.", "r²SCAN+rVV10 single point with band energies, 2 runs (51 atoms, 36 k-points): 25 s (bands at 46 k-points) and 47 s (bands at 69 k-points) on 16 vCPUs.", "Together these used 70 vCPU-minutes."]}}